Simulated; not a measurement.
{"formula": "C24H24N2O8", "space_group": "P-1", "property": "relaxed structure and formation energy", "method": {"name": "r²SCAN+rVV10", "program": "dft", "known_error": "On molecular and organic crystals with hydrogen in our tests, none with a Hubbard U, it put 14 formation energies 0.1 eV per atom below their measured enthalpies, and made volumes 5% too small, on average. Its competing phases and elements may have used any of our builds. Put on one zero, their energies agreed within 0.13 meV per atom in nine of ten, but about one magnetic run in fifty ended in another state."}, "notes": ["The hull is built from a list of measured and predicted phases of these elements, in the same method. Most of those were relaxed by a learned potential and then loosely by DFT, which in a few left the potential's cell as it was.", "The formation energy leaves out zero-point energy, which matters with so much hydrogen, and in our tests those of compounds rich in N–H bonds lay 0.06 to 0.19 eV per atom below their measured enthalpies.", "The cohesive energy is relative to free atoms, and not to free molecules.", "An organic compound can lie far above the hull and still keep, since its bonds change only over high barriers.", "The groups are judged by their atoms' distances, and leave out bonds to metals.", "A label such as C1 counts that element's sites, in the structure's order.", "The formation energy is relative to graphite, H₂ molecules, O₂ molecules and N₂ molecules.", "Our list of phases has no other structure of this formula, so none was compared.", "In a crystal of molecules, the gap in r²SCAN+rVV10 was typically 35 to 45% narrower than by G₀W₀ in our tests."], "caution": "Some of these results are doubtful; see the notes after them.", "structure": {"cell": {"a": 6.838, "b": 7.301, "c": 11.604, "alpha": 92.21, "beta": 83.98, "gamma": 64.09}, "sites": [["C", "2i", 0.0077, 0.1276, 0.2461], ["C", "2i", 0.0558, 0.2233, 0.436], ["C", "2i", 0.0998, 0.6439, 0.3293], ["C", "2i", 0.125, 0.309, 0.6261], ["C", "2i", 0.1386, 0.1625, 0.3192], ["C", "2i", 0.1564, 0.7456, 0.52], ["C", "2i", 0.1907, 0.567, 0.2036], ["C", "2i", 0.202, 0.8478, 0.7117], ["C", "2i", 0.2317, 0.6724, 0.4006], ["C", "2i", 0.2844, 0.7836, 0.5958], ["C", "2i", 0.4039, 0.1011, 0.9921], ["C", "2i", 0.4807, 0.2334, 0.9218], ["H", "2i", 0.07, 0.0777, 0.1549], ["H", "2i", 0.1831, 0.4155, 0.8672], ["H", "2i", 0.2173, 0.5104, 0.9943], ["H", "2i", 0.3011, 0.8766, 0.77], ["H", "2i", 0.3018, 0.1445, 0.2882], ["H", "2i", 0.2824, 0.0744, 0.9489], ["H", "2i", 0.3224, 0.1852, 0.077], ["H", "2i", 0.3627, 0.5187, 0.8668], ["H", "2i", 0.3989, 0.6387, 0.3659], ["H", "2i", 0.3968, 0.7396, 0.0371], ["H", "2i", 0.4476, 0.7618, 0.5613], ["H", "2i", 0.4483, 0.8365, 0.1667], ["O", "2i", 0.0614, 0.6263, 0.1278], ["O", "2i", 0.1871, 0.2535, 0.5071], ["O", "2i", 0.2645, 0.3184, 0.6791], ["O", "2i", 0.392, 0.4507, 0.1823], ["N", "2i", 0.2969, 0.4354, 0.9118]], "relaxed_in": "r²SCAN+rVV10", "before_relaxation": {"source": "a measured one from the Crystallography Open Database", "space_group": "P-1", "cell": {"a": 6.889, "b": 7.714, "c": 11.936, "alpha": 88.65, "beta": 82.4, "gamma": 64.29}, "sites": [["C", "2i", 0.0141, 0.1328, 0.283], ["C", "2i", 0.059, 0.2269, 0.4614], ["C", "2i", 0.1046, 0.6285, 0.3165], ["C", "2i", 0.1251, 0.3157, 0.641], ["C", "2i", 0.1446, 0.1598, 0.3516], ["C", "2i", 0.1561, 0.7305, 0.4964], ["C", "2i", 0.197, 0.5482, 0.197], ["C", "2i", 0.1999, 0.8292, 0.6772], ["C", "2i", 0.2319, 0.6535, 0.3833], ["C", "2i", 0.2829, 0.7621, 0.568], ["C", "2i", 0.4057, 0.1005, 0.9911], ["C", "2i", 0.4864, 0.2235, 0.9251], ["H", "2i", 0.07, 0.0882, 0.2086], ["H", "2i", 0.2188, 0.4101, 0.8726], ["H", "2i", 0.2436, 0.4663, 0.9832], ["H", "2i", 0.2859, 0.8493, 0.7244], ["H", "2i", 0.2878, 0.1334, 0.3244], ["H", "2i", 0.3001, 0.0827, 0.9524], ["H", "2i", 0.3329, 0.1634, 0.0642], ["H", "2i", 0.37, 0.4925, 0.8823], ["H", "2i", 0.3765, 0.6192, 0.3548], ["H", "2i", 0.4005, 0.7663, 0.0389], ["H", "2i", 0.4258, 0.7372, 0.5411], ["H", "2i", 0.4497, 0.8354, 0.1498], ["O", "2i", 0.0732, 0.5901, 0.1234], ["O", "2i", 0.1909, 0.2528, 0.5291], ["O", "2i", 0.2617, 0.3241, 0.6902], ["O", "2i", 0.3961, 0.4439, 0.1787], ["N", "2i", 0.3126, 0.4172, 0.9148]]}}, "values": {"formation_energy_eV_per_atom": -0.334, "energy_above_hull_meV_per_atom": 171, "cohesive_energy_eV_per_atom": 5.05, "band_gap_eV": 2.53, "gap_is_direct": false, "least_direct_gap_eV": 2.63, "density_g_per_cm3": 1.51, "volume_Å3_per_atom": 8.89, "magnetic_order": "none", "covalent_groups_of_non_metals_per_formula_unit": {"C10H5O4": 2, "C4H14N2": 1}, "dimensions_of_bonding": 0, "is_polar": false, "nearest_neighbours_Å": {"H–N": 1.03, "C–H": 1.08, "C–O": 1.21, "C–C": 1.36}, "neighbours": {"C1, C5, C8, C9 and C10": "1 H at 1.08 to 1.09 Å and 2 C at 1.36 to 1.42 Å (C–C–C 118 to 122°)", "C2": "1 O at 1.36 Å and 2 C at 1.39 and 1.40 Å", "C3": "3 C (1 at 1.36, 1 at 1.45 and 1 at 1.51 Å)", "C4": "2 O at 1.21 and 1.39 Å and 1 C at 1.45 Å", "C6": "3 C (2 at 1.40 and 1 at 1.42 Å)", "C7": "2 O at 1.25 and 1.27 Å (125° apart) and 1 C at 1.51 Å", "C11": "2 H at 1.09 and 1.10 Å (108° apart) and 2 C at 1.51 and 1.52 Å (C–C–C 111°)", "C12": "2 H at 1.09 Å (108° apart), 1 N at 1.48 Å and 1 C at 1.51 Å (N–C–C 111°)", "H1, H4, H5, H6, H7, H9, H10, H11 and H12": "1 C at 1.08 to 1.10 Å", "H2 and H8": "1 N at 1.03 Å, facing 1 O at 1.82 Å (N–H···O 147 to 148°)", "H3": "1 N at 1.05 Å, facing 1 O at 1.74 Å (N–H···O 173°)", "O1, O3 and O4": "1 C at 1.21 to 1.27 Å", "O2": "2 C at 1.36 and 1.39 Å (123° apart)", "N": "3 H (2 at 1.03 and 1 at 1.05 Å) and 1 C at 1.48 Å"}, "lowest_mixture_of_other_formulas": [{"formula": "C", "share_of_atoms": 0.405}, {"formula": "H2O", "space_group": "R-3", "share_of_atoms": 0.31, "formation_energy_eV_per_atom": -1.067, "structure_is_from": "the Materials Project"}, {"formula": "NH3·H2O", "space_group": "Pbca", "share_of_atoms": 0.241, "formation_energy_eV_per_atom": -0.675}, {"formula": "CH4", "space_group": "I-43m", "share_of_atoms": 0.043, "formation_energy_eV_per_atom": -0.258, "structure_is_from": "the Materials Project"}], "energy_above_that_mixture_meV_per_atom": 171}, "measured": ["Measured at 298 K: a = 6.889 Å, b = 7.714 Å, c = 11.936 Å, α = 88.65°, β = 82.40° and γ = 64.29° (Das et al., Crystal Growth & Design, 2012; COD 4507013). The relaxed volume is 8.9% smaller. In the measured cell, the relaxed fractional coordinates put the farthest atom 0.65 Å from its measured place."], "notes_on_the_results": {"notes": ["DFT reaches this structure both by itself and after a learned potential has taken the relaxation's first steps. No distortion of lower symmetry was looked for, except any that an order of spins or orbitals brings, so the crystal may be unstable against one.", "The crystal's relaxation moved far from the starting structure.", "Its volume ends 9% smaller than in the measured structure from which it began. The calculation leaves out thermal and zero-point expansion.", "The strongest bonds, judged by their lengths, form separate C₄H₁₄N₂ and C₁₀H₅O₄ groups, and the shortest contact between those is H–O at 1.74 Å. Between atoms other than H it is O–N at 2.75 Å.", "No moments survive from a start with parallel spins.", "The band gap is indirect, from the zone-boundary point k = (0, 0.5, −0.5) to the zone-boundary point k = (0.5, 0.5, 0). The least direct gap lies at a point near k = (0.39, 0.5, 0.17). Here k is in the reciprocal axes of the conventional cell."]}, "run_times": {"relaxation_and_ground_state": ["The learned potential PET-MAD, first guess at the structure, which DFT may not use (58 atoms): 39 s on 4 vCPUs (Intel Xeon).", "r²SCAN+rVV10 single point, 2 runs (58 atoms, 18 k-points, spin-polarised): 9 to 11 s each on 16 vCPUs (AMD EPYC).", "r²SCAN+rVV10 relaxation, 5 runs (58 atoms): from 8 s (18 k-points, 2 steps) to 44 s (18 k-points, 18 steps) on 16 vCPUs (AMD EPYC), summing to 2.2 min.", "r²SCAN+rVV10 single point with band energies, 2 runs (58 atoms, 18 k-points): 13 s (bands at 89 k-points) and 15 s (bands at 44 k-points) on 16 vCPUs (AMD EPYC).", "Together these used 51 vCPU-minutes."]}}